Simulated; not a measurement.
{"formula": "Y2MgTiN", "space_group": "P4/mmm", "property": "plasma frequency and Fermi velocity", "method": {"name": "r²SCAN", "program": "The DFT code and BoltzTraP2 26.3.1", "known_error": "In our tests on 28 metals, its plasma frequencies missed the measured ones by 13% in the median and were mostly too high, most of all in the magnets Fe and FeSn, at 1.7 and 2.6 times the measured."}, "notes": ["BoltzTraP2 interpolated the bands from 1190 irreducible k-points. The sums over the Fermi surface are at 300 K, without spin–orbit coupling, averaged over magnetic domains. The plasma frequency is Drude's, unscreened. All electrons are taken to have one mean free path λ, which isn't calculated. Correlations that make electrons heavier are left out.", "These are the figures of the magnetic order that is given, and can change much with that order.", "The remaining notes are on the crystal's structure and ground state.", "r²SCAN can give a metal moments that are too large, or that the real one lacks, and can choose the wrong order."], "values": {"plasma_frequency_eV": 2.21, "rms_fermi_velocity_1e5_m_per_s": 2.45, "resistivity_times_mean_free_path_1e-16_ohm_m2": 26.5, "lowest_plasma_frequency_eV": 2.09, "highest_plasma_frequency_eV": 2.43, "resistivity_times_mean_free_path_along_best_axis_1e-16_ohm_m2": 22.4, "resistivity_times_mean_free_path_along_worst_axis_1e-16_ohm_m2": 29.0}, "structure": {"cell": {"a": 5.016, "c": 4.07}, "sites": [["Y", "2e", 0, 0.5, 0.5], ["Mg", "1a", 0, 0, 0], ["Ti", "1c", 0.5, 0.5, 0], ["N", "1d", 0.5, 0.5, 0.5]], "relaxed_in": "r²SCAN", "starting_structure": "a calculated one from the Alexandria database"}, "ground_state": {"method": "r²SCAN", "program": "dft", "energy_above_hull_meV_per_atom": 86, "magnetic_order": "antiferromagnetic"}, "notes_on_the_results": {"notes": ["The plasma frequency is 2.09 eV in the ab plane and 2.43 along c, with a root mean square of 2.21. On their own k-mesh, these sums have 0.64 states per eV and atom at the Fermi level.", "The resistivity times λ is 29.0 × 10⁻¹⁶ Ω m² in the ab plane and 22.4 along c, with a harmonic mean of 26.5."]}, "run_times": {"this_property": ["r²SCAN single point with band energies, 8 runs (10 atoms, 432 k-points, spin-polarised): from 22 s (bands at 320 k-points) to 1.8 min (bands at 595 k-points) on 16 vCPUs, summing to 6.6 min.", "BoltzTraP2, band interpolation and Boltzmann transport, 4 runs (10 atoms, 12 bands): from 4 s (80 irreducible k-points) to 11 s (1,190 irreducible k-points) on 4 vCPUs (AMD EPYC), summing to 24 s.", "Together these used 1.8 vCPU-hours."]}}